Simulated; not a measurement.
{"formula": "NdP5O14", "space_group": "P2_1/c", "property": "elastic stiffness", "method": {"name": "r²SCAN, from the stresses under strains of about 1% with the atoms relaxed, at 0 K", "program": "our DFT code", "known_error": "In our tests of r²SCAN on semiconductors and insulators without moments, the bulk modulus was typically 6% from the measured one (167 crystals), and the shear modulus 4%, mostly too high (57)."}, "notes": ["The constants are the independent ones, in Voigt's notation, with x along a and y in the plane of a and b.", "The first three moduli are a polycrystal's, as Hill's means of Reuss's and Voigt's bounds, and they give the sound speeds and the Debye temperature. The hydrostatic bulk modulus is a single crystal's, in the limit of zero pressure. The minimum conductivity is Cahill's estimate of what vibrations alone would carry in the same solid fully disordered, at high temperature, and isn't the crystal's.", "An elastically stable crystal can still have unstable vibrations.", "With 4f held in the core, any softening from those electrons' order or their response to a strain is left out. In our tests on 19 such crystals of trivalent lanthanides, eight of them elements, the bulk modulus was typically 4% from the measured one.", "The remaining notes are on the crystal's structure and ground state.", "Nd is calculated as trivalent, with its 4f electrons held in the core, so their moment and levels are left out. Its PAW file is pslibrary's, regenerated with an added f projector that was set by agreement with VASP.", "The gap in r²SCAN is usually too narrow, but the 4f levels that are left out, above all Pr's and Tb's, can really lie inside a wide gap, and make the real one narrower still."], "structure": {"cell": {"a": 8.795, "b": 9.036, "c": 13.058, "beta": 90.65}, "sites": [["Nd", "4e", 0.223, 0.1907, 0.0015], ["P", "4e", 0.0101, 0.5075, 0.7047], ["P", "4e", 0.1858, 0.7462, 0.4998], ["P", "4e", 0.2525, 0.5477, 0.1647], ["P", "4e", 0.2757, 0.5519, 0.8369], ["P", "4e", 0.492, 0.0028, 0.8253], ["O", "4e", 0.0329, 0.6858, 0.9928], ["O", "4e", 0.0835, 0.1189, 0.8494], ["O", "4e", 0.0875, 0.1148, 0.1516], ["O", "4e", 0.0877, 0.5678, 0.2057], ["O", "4e", 0.1324, 0.5999, 0.7721], ["O", "4e", 0.2099, 0.5847, 0.4984], ["O", "4e", 0.2678, 0.0951, 0.3836], ["O", "4e", 0.2749, 0.6927, 0.1009], ["O", "4e", 0.2807, 0.0902, 0.6089], ["O", "4e", 0.2957, 0.684, 0.9133], ["O", "4e", 0.3605, 0.5795, 0.2578], ["O", "4e", 0.4141, 0.5816, 0.7658], ["O", "4e", 0.4169, 0.1153, 0.1261], ["O", "4e", 0.423, 0.123, 0.8854]], "relaxed_in": "r²SCAN", "starting_structure": "a measured one from the Crystallography Open Database"}, "values": {"bulk_modulus_GPa": 57.2, "shear_modulus_GPa": 37.6, "young_modulus_GPa": 92.5, "poisson_ratio": 0.23, "elastically_stable": true, "elastic_constants_GPa": {"C11": 119, "C12": 18.2, "C13": 37.9, "C22": 96.0, "C23": 38.0, "C33": 134, "C44": 30.4, "C55": 52.9, "C66": 27.3, "C15": -14.3, "C25": -7.4, "C35": -17.4, "C46": -0.5}, "density_g_per_cm3": 3.35, "hydrostatic_bulk_modulus_GPa": 54.6, "bulk_modulus_bounds_GPa": [54.6, 59.7], "shear_modulus_bounds_GPa": [36.1, 39.1], "universal_anisotropy_index": 0.51, "bulk_over_shear_modulus": 1.52, "young_moduli_along_x_y_z_GPa": [106, 84.7, 109], "linear_compressibilities_along_x_y_z_per_TPa": [6.45, 7.96, 3.91], "longitudinal_sound_speed_km_per_s": 5.66, "transverse_sound_speed_km_per_s": 3.35, "mean_sound_speed_km_per_s": 3.71, "debye_temperature_K": 470, "minimum_lattice_thermal_conductivity_W_per_m_K": 1.2}, "measured": ["Measured: density 3.37 g/cm³ (monoclinic I, from lattice constants).", "Measured: density 3.5 g/cm³ (monoclinic I)."], "ground_state": {"method": "r²SCAN", "program": "our DFT code", "energy_above_hull_meV_per_atom": 0, "magnetic_order_without_4f_moments": "none"}, "run_times": {"this_property": ["Our DFT code, r²SCAN relaxation in a fixed cell for the elastic constants, 9 runs (80 atoms, 24 k-points): from 45 s (4 steps) to 3.6 min (8 steps) on 16 vCPUs (Intel Xeon), summing to 18 min."]}}